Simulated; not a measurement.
{"formula": "TiMoTe3F", "space_group": "P3m1", "property": "relaxed structure and formation energy", "method": {"name": "r²SCAN+rVV10", "program": "dft", "known_error": "On layered crystals in our tests, it missed measured formation enthalpies by 0.08 eV per atom and volumes by 1.9% on average. Its competing phases and elements may have used any of our builds. Put on one zero, their energies agreed within 0.13 meV per atom in nine of ten, but about one magnetic run in fifty ended in another state."}, "notes": ["The values with spin–orbit coupling rest on a further run, with no atom moved and the spins started along c. All the others leave it out.", "The hull is built from a list of measured and predicted phases of these elements, in the same method. Most of those were relaxed by a learned potential and then loosely by DFT, which in a few left the potential's cell as it was.", "In our tests the cohesive energies of 22 transition metals missed by 0.4 eV per atom on average, and a compound carries its elements' errors in proportion.", "A label such as Te1 counts that element's sites, in the structure's order.", "Our list of phases has no other structure of this formula, so none was compared.", "Without a U, the gap in r²SCAN+rVV10 of a compound with moments on an open d shell can be several times too narrow.", "With spin–orbit coupling a gap in r²SCAN+rVV10 is usually too narrow, so it needn't be nearer the real one than the gap without.", "r²SCAN+rVV10 can choose the wrong magnetic order, or give one to a crystal that really has none."], "caution": "Some of these results are doubtful; see the notes after them.", "structure": {"cell": {"a": 3.475, "c": 12.886}, "sites": [["Ti", "1a", 0, 0, 0], ["Mo", "1b", "1/3", "2/3", 0.4371], ["Te", "1a", 0, 0, 0.2966], ["Te", "1a", 0, 0, 0.5787], ["Te", "1b", "1/3", "2/3", 0.8548], ["F", "1b", "1/3", "2/3", 0.0824]], "relaxed_in": "r²SCAN+rVV10", "before_relaxation": {"source": "a calculated one, made by putting other elements into a structure from the Materials Project or the Crystallography Open Database and relaxing it with the learned potential PET-OMat", "space_group": "P3m1", "cell": {"a": 3.468, "c": 14.733}, "sites": [["Ti", "1a", 0, 0, 0], ["Mo", "1b", "1/3", "2/3", 0.4711], ["Te", "1a", 0, 0, 0.3463], ["Te", "1a", 0, 0, 0.5962], ["Te", "1b", "1/3", "2/3", 0.8717], ["F", "1b", "1/3", "2/3", 0.0761]]}}, "values": {"formation_energy_eV_per_atom": -0.996, "energy_above_hull_meV_per_atom": 229, "cohesive_energy_eV_per_atom": 4.22, "band_gap_eV": 0.43, "gap_is_direct": false, "least_direct_gap_eV": 1.05, "density_g_per_cm3": 6.72, "volume_Å3_per_atom": 22.46, "magnetic_order": "ferromagnetic", "kind_of_order_is_decided_in_this_method": false, "net_moment_μB_per_formula_unit": 1.0, "formation_energy_with_spin_orbit_eV_per_atom": -0.989, "band_gap_with_spin_orbit_eV": 0.31, "dimensions_of_bonding": 2, "is_polar": true, "nearest_neighbours_Å": {"Ti–F": 2.27, "Mo–Te": 2.7, "Ti–Te": 2.74}, "neighbours": {"Ti": "3 F at 2.27 Å and 3 Te at 2.74 Å [distorted TiF₃Te₃ trigonal prism]", "Mo": "6 Te (3 at 2.70 and 3 at 2.71 Å) [MoTe₆ trigonal prism]", "Te1": "3 Mo at 2.70 Å", "Te2": "3 Mo at 2.71 Å", "Te3": "3 Ti at 2.74 Å", "F": "3 Ti at 2.27 Å"}, "shortest_distances_of_other_pairs_Å": {"Ti–Ti": 3.48, "Mo–Mo": 3.48}, "lowest_mixture_of_other_formulas": [{"formula": "TiTe2", "space_group": "P-3m1", "share_of_atoms": 0.333, "formation_energy_eV_per_atom": -0.83, "structure_is_from": "the Materials Project"}, {"formula": "MoTe2", "space_group": "P6_3/mmc", "share_of_atoms": 0.25, "formation_energy_eV_per_atom": -0.306, "structure_is_from": "the Materials Project"}, {"formula": "TiF3", "space_group": "C2/c", "share_of_atoms": 0.222, "formation_energy_eV_per_atom": -3.669, "structure_is_from": "the Materials Project"}, {"formula": "Mo3Te4", "space_group": "R-3", "share_of_atoms": 0.194, "formation_energy_eV_per_atom": -0.291, "structure_is_from": "the Materials Project"}], "energy_above_that_mixture_meV_per_atom": 229}, "notes_on_the_results": {"notes": ["DFT reaches this structure both by itself and after a learned potential has taken the relaxation's first steps. No distortion of lower symmetry was looked for, except any that an order of spins or orbitals brings, so the crystal may be unstable against one.", "The crystal's relaxation moved far from the starting structure.", "Through its 3 Te and 3 F, Ti shares edges with 6 Ti. Through its 6 Te, Mo shares edges with 6 Mo.", "The strongest bonds, judged by their lengths, form layers, and the shortest contact between those is Te–F at 3.41 Å.", "The formation energy is relative to ω-Ti (lower in r²SCAN+rVV10 than its usual form), bcc Mo, trigonal Te and F₂ molecules.", "The magnetic order is undecided, since the lowest states are too close to rank with confidence.", "The band gap is indirect, from Γ to M. Both edges of the gap belong to the minority spin. The least direct gap within one spin lies at H."]}, "run_times": {"relaxation_and_ground_state": ["r²SCAN+rVV10 single point, 9 runs (6 atoms): from 9 s (225 k-points, light settings) to 24 s (432 k-points, spin-polarised) on 4 vCPUs, summing to 2.3 min.", "r²SCAN+rVV10 single point, 7 runs (spin-polarised, light settings): from 8 s (12 atoms, 144 k-points) to 49 s (24 atoms, 72 k-points) on 16 vCPUs (AMD EPYC), summing to 2.7 min.", "r²SCAN+rVV10 relaxation, 4 runs (spin-polarised): from 9 s (6 atoms, 324 k-points, 2 steps) to 15 s (6 atoms, 225 k-points, 7 steps) on 16 vCPUs (AMD EPYC), summing to 44 s.", "r²SCAN+rVV10 relaxation, 2 runs (6 atoms, 98 k-points, spin-polarised): 13 s (2 steps) and 22 s (7 steps) on 4 vCPUs (AMD EPYC).", "r²SCAN+rVV10 single point with band energies (6 atoms, 432 k-points, bands at 116 k-points, spin-polarised): 16 s on 16 vCPUs (AMD EPYC).", "r²SCAN+rVV10 single point with band energies, 2 runs (6 atoms, spin-polarised): 22 s (432 k-points, bands at 18 k-points) and 24 s (98 k-points, bands at 12 k-points) on 4 vCPUs.", "r²SCAN+rVV10+SOC single point with band energies (6 atoms, 98 k-points, bands at 12 k-points): 83 s on 4 vCPUs (AMD EPYC).", "r²SCAN+rVV10+SOC single point with band energies (6 atoms, 98 k-points, with a search for the band edges over many further k-points): 70 s on 16 vCPUs (AMD EPYC).", "Together these used 98 vCPU-minutes."]}}